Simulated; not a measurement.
{"formula": "C6H6N6O3", "space_group": "P2_1/m", "property": "band gap", "method": {"name": "HSE06, without phonons or spin–orbit coupling, but for the values that name the coupling", "program": "dft", "known_error": ""}, "notes": ["Coordinates of k are in the reciprocal axes of the conventional cell."], "caution": "The crystal's structure or ground state is in some doubt; see the notes after the results.", "structure": {"cell": {"a": 6.769, "b": 5.92, "c": 10.765, "beta": 105.53}, "sites": [["C", "2e", 0.0469, 0.25, 0.2031], ["C", "2e", 0.1762, 0.25, 0.5462], ["C", "2e", 0.3571, 0.25, 0.6528], ["C", "2e", 0.5731, 0.25, 0.6485], ["C", "2e", 0.6599, 0.25, 0.066], ["C", "2e", 0.8845, 0.25, 0.0873], ["H", "2e", 0.5838, 0.25, 0.9633], ["H", "2e", 0.6764, 0.25, 0.7454], ["H", "4f", 0.3868, 0.6018, 0.8888], ["H", "4f", 0.3951, 0.6014, 0.4029], ["O", "2e", 0.0869, 0.25, 0.721], ["O", "2e", 0.1803, 0.25, 0.0483], ["O", "2e", 0.8464, 0.25, 0.3421], ["N", "2e", 0.0119, 0.25, 0.5899], ["N", "2e", 0.0244, 0.25, 0.3314], ["N", "2e", 0.1921, 0.25, 0.4221], ["N", "2e", 0.2251, 0.25, 0.1783], ["N", "2e", 0.3, 0.25, 0.7586], ["N", "2e", 0.9707, 0.25, 0.9924]], "relaxed_in": "r²SCAN+rVV10", "starting_structure": "a measured one from the Crystallography Open Database"}, "values": {"band_gap_eV": 3.27, "gap_type": "direct", "valence_top_at": "Γ", "conduction_bottom_at": "Γ", "least_direct_gap_eV": 3.27, "band_gap_with_spin_orbit_eV": 3.27}, "ground_state": {"method": "r²SCAN+rVV10", "program": "dft", "energy_above_hull_meV_per_atom": 592, "band_gap_eV": 2.42, "magnetic_order": "none"}, "notes_on_the_results": {"notes": ["The valence bands are as high at the zone-boundary point k = (0, 0, 0.5), to within 0.01 eV.", "Spin–orbit coupling doesn't change the gap in r²SCAN on this structure, and so is taken not to change HSE06's.", "The remaining notes are on the crystal's structure and ground state.", "Its volume ends 8% smaller than in the measured structure from which it began. The calculation leaves out thermal and zero-point expansion.", "Another structure of this formula, one from the Materials Project in space group Pnma, made of separate C₂H₂ON₂ molecules, lies 335 meV per atom below the crystal."]}, "run_times": {"this_property": ["HSE06 single point with band energies (42 atoms, 24 k-points, bands at 4 k-points): 30 s on 16 vCPUs (AMD EPYC).", "r²SCAN single point (42 atoms, 24 k-points): 16 s on 4 vCPUs (AMD EPYC).", "r²SCAN single point (42 atoms, 100 k-points): 12 s on 16 vCPUs (AMD EPYC).", "r²SCAN single point with band energies, 2 runs (42 atoms, 24 k-points): 8 s (bands at 20 k-points) and 16 s (bands at 75 k-points) on 16 vCPUs (AMD EPYC).", "r²SCAN+SOC single point with band energies (42 atoms, 24 k-points, with a search for the band edges over many further k-points): 17 s on 16 vCPUs (AMD EPYC).", "Together these used 23 vCPU-minutes.", "Of these, the runs added for a study of the band edges with spin–orbit coupling (methods run: r²SCAN, r²SCAN+SOC) used 15 vCPU-minutes.", "A calculation may also rest on runs that weren't added for it."]}}